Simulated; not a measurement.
{"formula": "Zr4PdAg", "space_group": "P4/mmm", "property": "Bader charges", "method": {"name": "r²SCAN, with Bader's analysis of the density", "program": "our DFT code", "known_error": "In our tests on over 100 crystals, our DFT code's and VASP's mean charges of an element differed by 0.01 e in the median, and by about 0.3 e at most, in perchlorates, where our DFT code's match a calculation with all the electrons."}, "notes": ["A Bader charge is not an oxidation state: in a salt it's usually smaller, and in an alloy it also counts how the atoms share the space.", "Our own script averages the atoms' charges, and gives any maximum of the density on a bond between two like atoms of a non-metal or metalloid to those atoms.", "Electrons between the atoms, as in an electride, count as an atom's unless the density has a maximum there."], "caution": "Some of these results are doubtful; see the notes after them.", "structure": {"cell": {"a": 3.297, "c": 11.413}, "sites": [["Zr", "2g", 0, 0, 0.3321], ["Zr", "2h", 0.5, 0.5, 0.1512], ["Pd", "1a", 0, 0, 0], ["Ag", "1d", 0.5, 0.5, 0.5]], "relaxed_in": "r²SCAN", "starting_structure": "a calculated one from the Open Quantum Materials Database"}, "values": {"mean_charges_e": {"Zr": null, "Pd": -1.53, "Ag": -1.18}, "mean_basin_volumes_Å3": {"Zr": 18.5, "Pd": 23.3, "Ag": 24.1}, "electrons_outside_the_atoms_per_formula_unit": null}, "ground_state": {"method": "r²SCAN", "program": "our DFT code", "energy_above_hull_meV_per_atom": 0, "magnetic_order": "none"}, "notes_on_the_results": {"notes": ["The density has maxima away from the nuclei, whose 0.52 electrons per formula unit belong to no atom.", "Some are so faint that a small change of the density could remove them. Zr has +0.81 e with them and about +0.68 without, so its charge is not settled.", "The basins leave out 2% of the cell, where the density is under 0.001 electrons per bohr³ or belongs to no atom."]}, "run_times": {"this_property": ["Our DFT code, r²SCAN single point with Bader charges (6 atoms, 726 k-points): 29 s on 4 vCPUs (AMD EPYC)."]}}